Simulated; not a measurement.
{"formula": "K2SrThSe4", "space_group": "P2/m", "property": "spin–orbit splittings at the band edges", "method": {"name": "r²SCAN with spin–orbit coupling", "program": "dft", "known_error": "In our tests on 11 semiconductors with no atom heavier than tellurium, r²SCAN's split-off energies were typically 5% under the measured ones (in Carrier and Wei, arXiv:cond-mat/0403409), while its gaps are usually too narrow, and its spin splittings have had only one test against measurement (Sakano et al., arXiv:1205.3005)."}, "notes": ["The bands, and so the gap, were made self-consistent with spin–orbit coupling, with no atom moved.", "The crystal has an inversion, which with time reversal keeps every level twofold, so no band's spins are split.", "The remaining notes are on the crystal's structure and ground state.", "The gap in r²SCAN+rVV10 is typically 20 to 30% too narrow, by our tests."], "structure": {"cell": {"a": 7.622, "b": 4.398, "c": 7.946, "beta": 108.4}, "sites": [["K", "1a", 0, 0, 0], ["K", "1e", 0.5, 0.5, 0], ["Sr", "1f", 0, 0.5, 0.5], ["Th", "1g", 0.5, 0, 0.5], ["Se", "2m", 0.2583, 0, 0.7158], ["Se", "2n", 0.2768, 0.5, 0.2862]], "relaxed_in": "r²SCAN+rVV10", "starting_structure": "a calculated one from the Alexandria database"}, "values": {"r²SCAN_gap_without_the_coupling_eV": 2.39, "r²SCAN_gap_with_the_coupling_eV": 2.32, "valence_top_at": "Γ", "conduction_bottom_at": "Γ", "valence_split_off_energy_eV": 0.28, "valence_spin_splitting_meV": 0, "valence_spin_splitting_coefficient_α_eV_Å": 0, "conduction_spin_splitting_meV": 0, "conduction_spin_splitting_coefficient_α_eV_Å": 0}, "ground_state": {"method": "r²SCAN+rVV10", "program": "dft", "energy_above_hull_meV_per_atom": 10, "magnetic_order": "none"}, "notes_on_the_results": {"notes": ["Without the coupling, the valence edge at Γ has three levels within 257 meV. With it, the second pair of levels there lies 184 meV lower than the first, and the third 426 meV lower. That fits one threefold level which the crystal field has split, with a split-off energy of 282 meV, though the levels' orbitals weren't examined.", "Without the coupling, the conduction edge isn't a threefold level that lies clear of the other bands, so it gets no split-off energy."]}, "run_times": {"this_property": ["r²SCAN single point, 2 runs (8 atoms): 4 s (36 k-points) and 9 s (144 k-points) on 4 vCPUs (AMD EPYC).", "r²SCAN single point with band energies (8 atoms, 36 k-points, bands at 108 k-points): 22 s on 16 vCPUs (Intel Xeon).", "r²SCAN single point with band energies (8 atoms, 36 k-points, bands at 21 k-points): 7 s on 4 vCPUs (AMD EPYC).", "r²SCAN+SOC single point with band energies (8 atoms, 36 k-points, with a search for the band edges over many further k-points): 11 s on 16 vCPUs (Intel Xeon).", "Together these used 10 vCPU-minutes."]}}